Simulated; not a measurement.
{"formula": "Ca2Al2Sn2O9", "space_group": "Pbcn", "property": "point defect", "of": {"defect": "Cr on Sn's site"}, "method": {"name": "r²SCAN supercell at one k-point, searched from several starting structures in PBEsol, relaxed in VASP, given its energies by single points in our DFT code, corrected for its size, and set against HSE06's band edges", "program": "VASP 6.6.1 for the supercells' structures, with our DFT code for their energies, our DFT code for the band edges and the permittivity, and pydefect 0.10.1 for the correction", "known_error": "Twenty-nine levels of Ti to Cu, nearly all in tetrahedral semiconductors, were 0.2 eV from measured ones on average, but both in gaps of over 3.5 eV were 0.8 too high; formation energies were 0.5 eV off for Schottky and Frenkel pairs, nearly all in halides, and a like calculation of neutral oxygen vacancies was 0.8 eV off. All those tests but the oxygen vacancies' had VASP's energies for the supercells, and not our DFT code's. The cells weren't relaxed again in our DFT code, which would usually change the energies only slightly. A capture's relaxation and emission peak are more sensitive to that."}, "notes": ["Charges from +2 to −2 were calculated, in a supercell of 120 atoms whose images lie 10.5 Å apart. There, at one mean-value k-point, away from Γ, VASP relaxed 30 defect structures with PBEsol, and then, with r²SCAN, the best at each charge that the defect held. A relaxation stops, often at its first step in the second functional, once it is predicted to gain under 4 meV more in the first or 8 meV in the second, and that gain is counted. One that runs out of steps may have up to 50 meV left. The size correction (after Kumagai and Oba) uses a static permittivity of 9.0 to 9.9 by axis.", "The remaining notes are on the crystal's structure and ground state.", "The gap in r²SCAN is typically 20 to 30% too narrow, by our tests."], "caution": "Some of these results are doubtful; see the notes after them.", "values": {"host_band_gap_eV": 4.84, "stable_charges": [2, 1, 0, -1], "transition_levels": [{"charges": "+2/+1", "above_valence_band_eV": 1.05, "below_conduction_band_eV": 3.79}, {"charges": "+1/0", "above_valence_band_eV": 1.81, "below_conduction_band_eV": 3.03}, {"charges": "0/-1", "above_valence_band_eV": 2.91, "below_conduction_band_eV": 1.93}], "formation_energy_with_fermi_level_at_valence_band_top_eV": {"+2": -2.09, "+1": -1.04, "0": 0.77, "-1": 3.68}, "formation_energy_with_fermi_level_in_mid_gap_eV": 0.77, "growth_for_these_energies": {"favours_the_defect": "most", "chemical_potentials_from_elements_at_0_K_eV": {"Cr": -3.91, "Sn": -2.88}, "in_equilibrium_with": ["solid Al₂O₃ from the Materials Project", "solid CaAl₂O₄ from the Materials Project", "solid CaCrO₄ from the Materials Project", "solid CaCr₂O₄ from the Materials Project"]}, "unpaired_electrons": {"+2": 0, "+1": 1, "0": 2, "-1": 3}, "capture_of_a_carrier": {"charge_before": -1, "captures": "hole", "zero_phonon_line_eV": 2.91, "relaxation_energy_eV": 1.01, "mean_phonon_energy_meV": 72, "huang_rhys_factor": 14.1, "classical_barrier_to_nonradiative_capture_eV": 0.89, "emission_peak_if_radiative_eV": 1.9, "emission_width_at_300_K_eV": 0.67}}, "structure": {"cell": {"a": 8.995, "b": 5.5, "c": 14.914}, "sites": [["Ca", "8d", 0.0669, 0.1376, 0.1459], ["Al", "8d", 0.1568, 0.3093, 0.5286], ["Sn", "8d", 0.1554, 0.3661, 0.834], ["O", "4c", 0, 0.4732, 0.25], ["O", "8d", 0.0146, 0.2279, 0.9259], ["O", "8d", 0.1618, 0.3089, 0.4095], ["O", "8d", 0.1674, 0.0353, 0.7723], ["O", "8d", 0.2271, 0.4199, 0.0717]], "relaxed_in": "r²SCAN", "starting_structure": "a measured one from the Crystallography Open Database"}, "ground_state": {"method": "r²SCAN", "program": "our DFT code", "energy_above_hull_meV_per_atom": 0, "magnetic_order": "none"}, "notes_on_the_results": {"notes": ["Aligned by the mean electrostatic potential, HSE06's valence-band top lies 0.83 eV below r²SCAN's, and its conduction-band bottom 0.21 eV above r²SCAN's, whose gap is 3.79 eV with the supercell's settings. These values leave out spin–orbit coupling, which hardly changes the ground state's gap. Unless it is said below, a deep level stays put while those edges move, so its depth changes by that edge's shift.", "The formation energies and levels are from single points in our DFT code with r²SCAN, at the same k-point, on the structures that VASP relaxed: the perfect cell's and the defect's at charges of +2, +1, 0, −1 and −2. The elements' energies are our DFT code's too, as the chemical potentials are. The structures, the spins, the orbitals that decide which states count and the relaxation that follows a capture are VASP's. So are r²SCAN's own gap and band edges above, and the energy by which the perfect crystal traps a carrier, which therefore compares only roughly with the energies here.", "At a charge of +2, it has 6 O at 1.69 to 2.39 Å, where Sn had 6 O at 2.02 to 2.21 Å. At a charge of +1, with one unpaired electron and 83% of the atoms' spin on one Cr, it has 6 O at 1.78 to 2.24 Å, where Sn had 6 O at 2.02 to 2.21 Å. At a charge of 0, with two unpaired electrons and 93% of the atoms' spin on one Cr, it has 6 O at 1.86 to 2.20 Å, where Sn had 6 O at 2.02 to 2.21 Å. At a charge of −1, with three unpaired electrons and 97% of the atoms' spin on one Cr, it has 6 O at 1.97 to 2.13 Å, where Sn had 6 O at 2.02 to 2.21 Å.", "At a charge of −1 the defect can capture a hole from the valence-band top, which frees 2.91 eV. The atoms then move, by 1.8 amu^½ Å in mass-weighted distance, and give 1.01 eV to phonons, so the emission peaks at 1.90 eV. Of that relaxation, 0.31 eV is the correction for the cell's size, mostly for the ions' polarisation beyond it. The motion and its forces are only those within the cell. By the forces that set off that motion, the phonons' mean energy is 72 meV, and so the Huang–Rhys factor is 14. That makes the band 0.63 eV wide at half its height in the cold, and 0.67 eV at 300 K. The two states' parabolas cross 0.89 eV up, which is the classical barrier to capture without light. Any error in HSE06's gap passes into these energies. Stiff modes rule the phonons' mean energy, so the Huang–Rhys factor is a lower bound. This isn't the light of a transition within Cr's own d or f shells, which wasn't calculated. The hole is taken from its band's edge, though by this method it first traps itself in this crystal, by 0.80 eV, which would lower the zero-phonon line by as much. In our tests in GaN, this method's emission peaks were 0.15 to 0.9 eV too low.", "At a charge of +2, 0 and −2 at least one starting structure didn't settle, or rearranged the whole cell, and is left out. Where Cr has a partly filled d or f shell, its levels are less sure, since r²SCAN misplaces such a shell.", "With the Fermi level at the valence-band top, the formation energy is 11.77 eV at a charge of −2. By these runs that charge is never stable, and in a larger cell the defect may not keep it.", "O₂ is taken as no richer than at 1000 K and 1 bar, and all else is at 0 K. With the Fermi level less than 1.05 eV above the valence-band top, or less than 1.16 eV below the conduction-band bottom, its energy is below zero, so it would form until it had pushed the Fermi level back.", "Only the nearest neighbours are listed, so longer bonds may be left out. HSE06 often makes so wide a gap too narrow, by a few tenths of an eV or, in the widest, by over 2 eV, so levels may lie further from one edge or both than is given, and one just inside the true gap may be missed. The edges' error also passes into the formation energies of charged states, and of those with a shallow or localised carrier."]}, "run_times": {"this_property": ["Our DFT code, HSE06 single point with band energies (60 atoms, 8 k-points, bands at 1 k-point): 2.9 min on 32 vCPUs (Intel Xeon).", "Our DFT code, r²SCAN single point with band energies (60 atoms, 30 k-points, bands at 4 k-points): 17 s on 16 vCPUs (Intel Xeon).", "Our DFT code, r²SCAN DFPT Γ-point phonons, permittivity and Born charges with their ground state (60 atoms, 12 k-points, further k-points of its own for the field's response): 10 s on one H100 GPU.", "pydefect, finite-size charge corrections, 22 runs: 2 to 4 s each on 4 vCPUs (AMD EPYC), summing to 66 s.", "Our DFT code, r²SCAN single point, 6 runs (120 atoms, 1 k-point): from 42 s to 1.9 min (spin-polarised) on 4 vCPUs (Intel Xeon), summing to 7.6 min.", "Its runs, timed or not, include those on the perfect crystal, and any on an element, but not those behind its hull of competing phases."]}}